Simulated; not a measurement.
{"formula": "WMo3Se2S6", "space_group": "P-6m2", "property": "point defect", "of": {"defect": "S vacancy", "site": ["S", "2g", 0, 0, 0.3072]}, "method": {"name": "DD-RSH-CAM supercell at one k-point, with the atoms held where r²SCAN+rVV10 left them after a search in PBEsol, and corrected for its size", "program": "VASP 6.6.1, with our DFT code for the band gap and the permittivities, and pydefect 0.10.1 for the correction", "known_error": "Seven anion vacancies' levels were 0.2 eV from measured ones on average."}, "notes": ["VASP then ran DD-RSH-CAM on three of the defect's structures and on the perfect cell, with the atoms held. Those are the states that were stable in r²SCAN or might become so, and the hybrid hasn't tested any other charge. The valence-band top is the perfect cell's highest level, moved by r²SCAN's step from its k-point to the true top, and the gap of 1.2 eV is DD-RSH-CAM's by our DFT code. These values leave out spin–orbit coupling, which hardly changes the ground state's gap. DD-RSH-CAM's share of exact exchange falls from 100% at short range to 8% at long range, which is the inverse of the crystal's electronic permittivity, and is half way between at 0.4 Å. Where a band edge is made of d levels whose shell isn't full, DD-RSH-CAM's gap can be far too wide: by 1 to 3 eV in the monoxides from MnO to NiO (Liu et al., 2020, J. Phys.: Condens. Matter 32, 015502). In our tests it is 0.7 eV too wide in TiO₂, whose shell is empty, and in LiCoO₂, whose cobalt has no moment, it is 6.5 eV where HSE06 gives 4.2."], "caution": "Some of these results are doubtful; see the notes after them.", "structure": {"cell": {"a": 3.203, "c": 25.239}, "sites": [["W", "1a", 0, 0, 0], ["Mo", "1b", 0, 0, 0.5], ["Mo", "2h", "1/3", "2/3", 0.2459], ["Se", "2h", "1/3", "2/3", 0.4329], ["S", "2g", 0, 0, 0.1846], ["S", "2g", 0, 0, 0.3072], ["S", "2h", "1/3", "2/3", 0.0615]], "relaxed_in": "r²SCAN+rVV10", "starting_structure": "a calculated one from the Alexandria database"}, "values": {}, "ground_state": {"method": "r²SCAN+rVV10", "program": "our DFT code", "energy_above_hull_meV_per_atom": 10, "magnetic_order": "none"}, "notes_on_the_results": {"notes": ["Charges from +2 to −2 were calculated, in a supercell of 108 atoms whose images lie 9.6 Å apart. There, at one mean-value k-point, away from Γ, VASP relaxed eleven defect structures with PBEsol, and then, with r²SCAN+rVV10, the best at each charge that the defect held. A relaxation stops, often at its first step in the second functional, once it is predicted to gain under 4 meV more in the first or 8 meV in the second, and that gain is counted. One that runs out of steps may have up to 50 meV left. The size correction (after Kumagai and Oba) uses a static permittivity taken as 6.0 to 15.0 by axis. In our DFT code's perturbation theory with r²SCAN a polar vibration is too near zero in frequency to fix the permittivity, and that vibration is taken as real and very soft. Of three sites it is on the one that is lowest at a charge of +2, by 0.03 and 0.29 eV in PBEsol. Its other charges were started only there, and on another site its levels may differ.", "Its levels in DD-RSH-CAM aren't settled, since not every run finished soundly.", "Counting from the valence-band top, the study from r²SCAN+rVV10's energies, in HSE06's gap of 1.2 eV, has (0/−1) at 0.85 eV; (−1/−2) at 1.00 eV. That puts (0/−1) 0.32 eV and (−1/−2) 0.17 eV below HSE06's conduction-band bottom.", "These further numbers aren't settled. By DD-RSH-CAM's own states, at 0 and −1, (0/−1) lies 0.35 eV below the conduction-band bottom.", "The remaining notes are on the crystal's structure and ground state.", "The crystal's relaxation began in space group P3m1 with 12 atoms in the primitive cell, and ended within 0.03 Å of the higher symmetry of space group P-6m2.", "At its size, the gap in r²SCAN+rVV10 is typically 20 to 40% too narrow, by our tests, and can be under half the real one."]}, "run_times": {"this_property": ["Our DFT code, r²SCAN DFPT permittivity and Born charges with their ground state (12 atoms, 200 k-points, further k-points of its own for the field's response): 38 s on 16 vCPUs (AMD EPYC).", "Our DFT code, RPA@r²SCAN dielectric matrix at one q-point with its ground state (12 atoms, 9 k-points, 935 empty bands, 150 eV screening cutoff): 64 s on 16 vCPUs (Intel Xeon).", "Our DFT code, DD-RSH-CAM single point, 2 runs (12 atoms, 162 k-points): 3.5 to 3.6 min each on 16 vCPUs (Intel Xeon).", "Our DFT code, DD-RSH-CAM's screened stand-in single point with band energies (12 atoms, 162 k-points, bands at 2 k-points): 6.0 min on 16 vCPUs (Intel Xeon).", "Our DFT code, r²SCAN single point, 2 runs (12 atoms): 10 s (49 k-points) and 20 s (288 k-points) on 4 vCPUs (AMD EPYC).", "Our DFT code, r²SCAN single point with band energies (12 atoms, 200 k-points, bands at 91 k-points): 13 s on 16 vCPUs (AMD EPYC).", "Our DFT code, r²SCAN single point with band energies (12 atoms, 200 k-points, bands at 13 k-points): 20 s on 4 vCPUs (AMD EPYC).", "Our DFT code, HSE06 single point with band energies (12 atoms, 162 k-points, bands at 2 k-points): 3.8 min on 16 vCPUs (AMD EPYC).", "Our DFT code, HSE06 single point (12 atoms, 162 k-points): 1.7 min on 16 vCPUs (AMD EPYC).", "Our DFT code, r²SCAN single point with band energies (12 atoms, 162 k-points, bands at 4 k-points): 11 s on 4 vCPUs (AMD EPYC).", "Our DFT code, r²SCAN DFPT Γ-point phonons, permittivity and Born charges with their ground state (12 atoms, 200 k-points, further k-points of its own for the field's response): 63 s on 16 vCPUs (AMD EPYC).", "pydefect, finite-size charge corrections, 12 runs: 2 to 3 s each on 4 vCPUs (Intel Xeon), summing to 26 s.", "Its runs, timed or not, include those on the perfect crystal, and the semilocal search for the defect's structures."]}}